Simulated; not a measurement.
{"formula": "C8H4N4S2", "space_group": "P2_1/c", "property": "relaxed structure and formation energy", "method": {"name": "r²SCAN+rVV10", "program": "dft", "known_error": "On molecular and organic crystals with hydrogen in our tests, none with a Hubbard U, it put 14 formation energies 0.1 eV per atom below their measured enthalpies, and made volumes 5% too small, on average. Its competing phases and elements may have used any of our builds. Put on one zero, their energies agreed within 0.13 meV per atom in nine of ten, but about one magnetic run in fifty ended in another state."}, "notes": ["The hull is built from a list of measured and predicted phases of these elements, in the same method. Most of those were relaxed by a learned potential and then loosely by DFT, which in a few left the potential's cell as it was.", "The formation energy leaves out zero-point energy, which matters with so much hydrogen.", "The cohesive energy is relative to free atoms, and not to free molecules.", "An organic compound can lie far above the hull and still keep, since its bonds change only over high barriers.", "The groups are judged by their atoms' distances, and leave out bonds to metals.", "A label such as C1 counts that element's sites, in the structure's order.", "The formation energy is relative to graphite, H₂ molecules, N₂ molecules and orthorhombic S₈.", "Our list of phases has no other structure of this formula, so none was compared."], "caution": "Some of these results are doubtful; see the notes after them.", "structure": {"cell": {"a": 3.836, "b": 7.757, "c": 14.121, "beta": 98.11}, "sites": [["C", "4e", 0.089, 0.1487, 0.184], ["C", "4e", 0.1021, 0.1074, 0.5943], ["C", "4e", 0.1194, 0.6878, 0.9806], ["C", "4e", 0.1375, 0.5715, 0.3888], ["H", "4e", 0.1796, 0.0811, 0.25], ["H", "4e", 0.2404, 0.0574, 0.8821], ["N", "4e", 0.2043, 0.1903, 0.6757], ["N", "4e", 0.2406, 0.6545, 0.4706], ["S", "4e", 0.2713, 0.6034, 0.0946]], "relaxed_in": "r²SCAN+rVV10", "before_relaxation": {"source": "a measured one from the Crystallography Open Database", "space_group": "P2_1/c", "cell": {"a": 3.894, "b": 7.866, "c": 14.443, "beta": 99.9}, "sites": [["C", "4e", 0.0771, 0.159, 0.1826], ["C", "4e", 0.0974, 0.1045, 0.5936], ["C", "4e", 0.1196, 0.6846, 0.9812], ["C", "4e", 0.1408, 0.5808, 0.3905], ["H", "4e", 0.138, 0.096, 0.238], ["H", "4e", 0.2319, 0.027, 0.8859], ["N", "4e", 0.1942, 0.1825, 0.6751], ["N", "4e", 0.2404, 0.6594, 0.4725], ["S", "4e", 0.2698, 0.6024, 0.094]]}}, "values": {"formation_energy_eV_per_atom": 0.166, "energy_above_hull_meV_per_atom": 298, "cohesive_energy_eV_per_atom": 5.19, "band_gap_eV": 1.95, "gap_is_direct": true, "least_direct_gap_eV": 1.95, "density_g_per_cm3": 1.76, "volume_Å3_per_atom": 11.55, "magnetic_order": "none", "covalent_groups_of_non_metals_per_formula_unit": {"C8H4N4S2": 1}, "dimensions_of_bonding": 0, "is_polar": false, "nearest_neighbours_Å": {"C–H": 1.08, "C–N": 1.32, "C–S": 1.76}, "neighbours": {"C1 and C4": "1 H at 1.08 Å, 1 N at 1.33 to 1.34 Å and 1 C at 1.39 Å (N–C–C 121°)", "C2 and C3": "1 N at 1.32 to 1.33 Å, 1 C at 1.40 Å (N–C–C 121°) and 1 S at 1.76 Å", "H1 and H2": "1 C at 1.08 Å", "N1 and N2": "2 C at 1.32 to 1.34 Å (118° apart)", "S": "2 C at 1.76 Å (106° apart)"}, "lowest_mixture_of_other_formulas": [{"formula": "C", "share_of_atoms": 0.422}, {"formula": "(NH4)2S5", "space_group": "P2_1/c", "share_of_atoms": 0.333, "formation_energy_eV_per_atom": -0.3, "structure_is_from": "the Materials Project"}, {"formula": "N2", "space_group": "P4_2/mnm", "share_of_atoms": 0.133, "formation_energy_eV_per_atom": -0.047, "structure_is_from": "the Materials Project"}, {"formula": "C3H6N6", "space_group": "P2_1/c", "share_of_atoms": 0.111, "formation_energy_eV_per_atom": -0.23}], "energy_above_that_mixture_meV_per_atom": 298}, "measured": ["Measured at 163 K: a = 3.894 Å, b = 7.866 Å, c = 14.443 Å and β = 99.90° (Lynch et al., Acta Crystallographica C, 1994; COD 2010023). The relaxed volume is 4.5% smaller. In the measured cell, the relaxed fractional coordinates put every atom but H within 0.10 Å of its measured place, and every H within 0.25 Å. A measured place of H is often rough, above all where it was found with X-rays, which hardly see H and put it too near the atom that it is bonded to.", "Measured: volume 12.11 Å³/atom (163 K, diffraction)."], "notes_on_the_results": {"notes": ["DFT reaches this structure both by itself and after a learned potential has taken the relaxation's first steps. No distortion of lower symmetry was looked for, except any that an order of spins or orbitals brings, so the crystal may be unstable against one.", "The strongest bonds, judged by their lengths, form separate C₈H₄N₄S₂ groups, and the shortest contact between those is H–N at 2.77 Å. Between atoms other than H it is N–N at 3.15 Å.", "No moments survive from a start with parallel spins.", "The band gap is direct, at Γ.", "In our tests on crystals of molecules, so narrow a gap in r²SCAN+rVV10 was typically 25 to 40% narrower than HSE06's, which may itself be too narrow."]}, "run_times": {"relaxation_and_ground_state": ["The learned potential PET-MAD, first guess at the structure, which DFT may not use (36 atoms): 25 s on 4 vCPUs (AMD EPYC).", "r²SCAN+rVV10 single point, 2 runs (36 atoms, 24 k-points, spin-polarised): 24 to 25 s each on 16 vCPUs (Intel Xeon).", "r²SCAN+rVV10 relaxation, 5 runs (36 atoms): from 6 s (24 k-points, 2 steps) to 34 s (16 k-points, 7 steps) on 16 vCPUs, summing to 93 s.", "r²SCAN+rVV10 single point with band energies, 2 runs (36 atoms, 24 k-points): 8 s (bands at 62 k-points) and 20 s (bands at 5 k-points) on 16 vCPUs.", "Together these used 47 vCPU-minutes."]}}